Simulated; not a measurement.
{"formula": "Ca2RhIr3As4", "space_group": "P-4m2", "property": "relaxed structure and formation energy", "method": {"name": "r²SCAN", "program": "dft", "known_error": "On compounds other than oxides and halides in our tests, it missed measured formation enthalpies by 0.06 eV per atom and volumes by 1.6% on average. Its competing phases and elements may have used any of our builds. Put on one zero, their energies agreed within 0.13 meV per atom in nine of ten, but about one magnetic run in fifty ended in another state."}, "notes": ["A learned potential took the relaxation's first steps, and DFT finished it. No distortion of lower symmetry was looked for, except any that an order of spins or orbitals brings, so the crystal may be unstable against one.", "The values with spin–orbit coupling rest on a further run, with no atom moved. All the others leave it out.", "The hull is built from a list of measured and predicted phases of these elements, in the same method. Most of those were relaxed by a learned potential and then loosely by DFT, which in a few left the potential's cell as it was.", "In our tests the cohesive energies of 22 transition metals missed by 0.4 eV per atom on average, and a compound carries its elements' errors in proportion.", "The states at the Fermi level are averaged over about 0.1 eV.", "A label such as Ir1 counts that element's sites, in the structure's order.", "Our list of phases has no other structure of this formula, so none was compared."], "structure": {"cell": {"a": 4.267, "c": 9.901}, "sites": [["Ca", "2g", 0, 0.5, 0.2569], ["Rh", "1a", 0, 0, 0], ["Ir", "1b", 0.5, 0.5, 0], ["Ir", "2g", 0, 0.5, 0.6194], ["As", "1c", 0.5, 0.5, 0.5], ["As", "1d", 0, 0, 0.5], ["As", "2g", 0, 0.5, 0.864]], "relaxed_in": "r²SCAN", "before_relaxation": {"source": "a calculated one from the Alexandria database", "space_group": "P-4m2", "cell": {"a": 4.266, "c": 10.15}, "sites": [["Ca", "2g", 0, 0.5, 0.2544], ["Rh", "1a", 0, 0, 0], ["Ir", "1b", 0.5, 0.5, 0], ["Ir", "2g", 0, 0.5, 0.6254], ["As", "1c", 0.5, 0.5, 0.5], ["As", "1d", 0, 0, 0.5], ["As", "2g", 0, 0.5, 0.8649]]}}, "values": {"formation_energy_eV_per_atom": -0.715, "energy_above_hull_meV_per_atom": 56, "cohesive_energy_eV_per_atom": 4.96, "band_gap_eV": 0.0, "states_at_fermi_level_per_eV_per_atom": 0.42, "unenhanced_sommerfeld_coefficient_mJ_per_K2_per_mol_of_atoms": 1.0, "density_g_per_cm3": 9.76, "volume_Å3_per_atom": 18.03, "magnetic_order": "none", "formation_energy_with_spin_orbit_eV_per_atom": -0.707, "band_gap_with_spin_orbit_eV": 0.0, "states_at_fermi_level_with_spin_orbit_per_eV_per_atom": 0.41, "dimensions_of_bonding": 3, "is_polar": false, "nearest_neighbours_Å": {"Ir–As": 2.42, "Rh–As": 2.52, "Ca–As": 3.22}, "neighbours": {"Ca": "8 As (4 at 3.22 and 4 at 3.25 Å) and 6 Ir (4 at 3.26 and 2 at 3.32 Å) [1 more As at 3.89 Å]", "Rh": "4 As at 2.52 Å and 4 Ir at 3.02 Å [RhAs₄ tetrahedron, angles 107 to 116°]", "Ir1": "4 As at 2.52 Å and 4 Rh at 3.02 Å [IrAs₄ tetrahedron, angles 107 to 116°]", "Ir2": "5 As (1 at 2.42 and 4 at 2.44 Å) [distorted IrAs₅ square pyramid]", "As1 and As2": "4 Ir at 2.44 Å and 4 Ca at 3.22 Å", "As3": "3 Ir (1 at 2.42 and 2 at 2.52 Å), 2 Rh at 2.52 Å and 4 Ca at 3.25 Å"}, "shortest_distances_of_other_pairs_Å": {"Ca–Rh": 3.32, "Ir–Ir": 3.83}, "lowest_mixture_of_other_formulas": [{"formula": "Ca4Ir8As7", "space_group": "P2_1/m", "share_of_atoms": 0.623, "formation_energy_eV_per_atom": -0.728, "structure_is_from": "the Materials Project"}, {"formula": "Ca5Rh19As12", "space_group": "P-62m", "share_of_atoms": 0.19, "formation_energy_eV_per_atom": -0.804, "structure_is_by_analogy": true}, {"formula": "IrAs2", "space_group": "P2_1/c", "share_of_atoms": 0.113, "formation_energy_eV_per_atom": -0.555, "structure_is_from": "the Materials Project"}, {"formula": "Ca4As3", "space_group": "Pbam", "share_of_atoms": 0.074, "formation_energy_eV_per_atom": -1.372, "structure_is_from": "the Materials Project"}], "energy_above_that_mixture_meV_per_atom": 56}, "notes_on_the_results": {"notes": ["Through its 8 As, Ca shares faces with 4 Ca and 5 Ir, edges with 4 Ca, 2 Rh and 2 Ir, and corners with 4 Ca, 4 Rh and 8 Ir. Through its 4 As, Rh shares edges with 4 Ca and 4 Ir, and corners with 8 Ca, 4 Rh (Rh–As–Rh 116°) and 4 Ir. Through its 4 As, Ir1 shares edges with 4 Ca and 4 Rh, and corners with 8 Ca and 8 Ir (Ir–As–Ir 116 to 122°). Through its 5 As, Ir2 shares faces with 5 Ca, edges with 4 Ir, and corners with 4 Ca, 2 Rh and 6 Ir (Ir–As–Ir 122°).", "The formation energy is relative to fcc Ca, fcc Rh, fcc Ir and black As (not its usual form).", "No lower state came from starting with parallel or opposed spins."]}, "run_times": {"relaxation_and_ground_state": ["The learned potential PET-MAD, first guess at the structure, which DFT may not use (10 atoms): 10 s on 4 vCPUs (AMD EPYC).", "r²SCAN single point, 9 runs (10 atoms): from 10 s (200 k-points, light settings) to 25 s (486 k-points) on 4 vCPUs (AMD EPYC), summing to 2.8 min.", "r²SCAN single point, 3 runs (20 atoms, spin-polarised, light settings): from 21 s (98 k-points) to 30 s (128 k-points) on 16 vCPUs (AMD EPYC), summing to 73 s.", "r²SCAN relaxation (10 atoms, 200 k-points, 7 steps): 33 s on 4 vCPUs (AMD EPYC).", "r²SCAN single point with band energies (10 atoms, 256 k-points, bands at 126 k-points): 17 s on 16 vCPUs (AMD EPYC).", "r²SCAN single point with density of states (10 atoms, 147 k-points, 1,176-point k-mesh for the density of states): 36 s on 4 vCPUs (AMD EPYC).", "r²SCAN+SOC single point with density of states (10 atoms, 147 k-points, 1,176-point k-mesh for the density of states): 51 s on 16 vCPUs (AMD EPYC).", "Together these used 54 vCPU-minutes."]}}